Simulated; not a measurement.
{"formula": "CoSi", "space_group": "P2_13", "property": "electric field gradients and quadrupole couplings", "method": {"name": "r²SCAN", "program": "dft", "known_error": "In our tests on 74 crystals, 83 quadrupole couplings of various elements lay typically 10% from the measured ones, and within 25% four times in five, though small ones can be far off."}, "notes": ["The gradients are for atoms at rest. Vzz is the tensor's principal value of largest size. A coupling is the size of eQVzz/h, for the isotope's tabulated quadrupole moment Q (Stone, IAEA, INDC(NDS)-0833, 2021)."], "caution": "Some of these results are doubtful; see the notes after them.", "values": {"sites": {"Co": {"Vzz_1e21_V_per_m2": 0.5, "asymmetry": 0.0, "Vzz_axis": "along ⟨111⟩ (towards a neighbouring Si)", "isotope": "59Co", "quadrupole_coupling_size_MHz": 5.05, "highest_NQR_line_MHz": 1.08}, "Si": {"Vzz_1e21_V_per_m2": -2.39, "asymmetry": 0.0}}}, "structure": {"cell": {"a": 4.383}, "sites": [["Co", "4a", 0.1043, 0.1043, 0.1043], ["Si", "4a", 0.4065, 0.4065, 0.4065]], "relaxed_in": "r²SCAN", "starting_structure": "a measured one from the Crystallography Open Database"}, "ground_state": {"method": "r²SCAN", "program": "dft", "energy_above_hull_meV_per_atom": 0, "magnetic_order": "none"}, "notes_on_the_results": {"notes": ["By Löwdin's projections, Co's d orbitals hold 8.10 electrons, and dxy + dx²−y² − (dxz + dyz)/2 − dz² is +0.02, with z along the axis of Vzz. These counts move charge from anions to cations, so they compare only between sites with like neighbours, and to about 0.03 electron. A positive imbalance makes Vzz more positive, but uneven p orbitals, which aren't counted, often outweigh it.", "At Si, a coarser mesh of k-points may change the gradient by up to a quarter, or by 0.04 × 10²¹ V/m² where it is small.", "The remaining notes are on the crystal's structure and ground state.", "Learned potentials relaxed some other structures of this formula and put them higher, and DFT didn't calculate them, so one may still be lower."]}, "run_times": {"this_property": ["r²SCAN single point with electric field gradients (8 atoms, 4,394 k-points): 16 s on 16 vCPUs (AMD EPYC).", "r²SCAN single point with electric field gradients (8 atoms, 2,662 k-points): 32 s on 4 vCPUs (AMD EPYC).", "r²SCAN single point (8 atoms, 1,024 k-points): 7 s on 4 vCPUs (AMD EPYC).", "Together these used 6.9 vCPU-minutes."]}}